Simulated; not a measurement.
{"formula": "La4Rh2Ir", "space_group": "Fdd2", "property": "relaxed structure and formation energy", "method": {"name": "r²SCAN", "program": "our DFT code", "known_error": "On alloys and other crystals with few anions or none in our tests, it missed measured formation enthalpies by 0.05 eV per atom and volumes by 1.5% on average. Its competing phases and elements may have used any of our builds. Put on one zero, their energies agreed within 0.13 meV per atom in nine of ten, but about one magnetic run in fifty ended in another state."}, "notes": ["A learned potential took the relaxation's first steps, and DFT finished it. No distortion of lower symmetry was looked for, except any that an order of spins or orbitals brings, so the crystal may be unstable against one.", "The values with spin–orbit coupling rest on a further run, with no atom moved. All the others leave it out. In our tests on six compounds, our DFT code and VASP differed by 0.01 eV per atom on average in the coupling's effect on the formation energy.", "The hull is built from a list of measured and predicted phases of these elements, in the same method. Most of those were relaxed by a learned potential and then loosely by DFT, which in a few left the potential's cell as it was.", "In our tests the cohesive energies of 22 transition metals missed by 0.4 eV per atom on average, and a compound carries its elements' errors in proportion.", "The states at the Fermi level are averaged over about 0.1 eV.", "A label such as La1 counts that element's sites, in the structure's order.", "The formation energy is relative to double hcp La, fcc Rh and fcc Ir.", "Our list of phases has no other structure of this formula, so none was compared."], "values": {"formation_energy_eV_per_atom": -0.712, "energy_above_hull_meV_per_atom": 46, "cohesive_energy_eV_per_atom": 5.53, "band_gap_eV": 0.0, "states_at_fermi_level_per_eV_per_atom": 0.62, "unenhanced_sommerfeld_coefficient_mJ_per_K2_per_mol_of_atoms": 1.46, "density_g_per_cm3": 7.91, "volume_Å3_per_atom": 28.59, "magnetic_order": "none", "formation_energy_with_spin_orbit_eV_per_atom": -0.697, "band_gap_with_spin_orbit_eV": 0.0, "states_at_fermi_level_with_spin_orbit_per_eV_per_atom": 0.61, "dimensions_of_bonding": 3, "is_polar": true, "nearest_neighbours_Å": {"La–Rh": 2.84, "La–Ir": 2.87}, "neighbours": {"La1": "3 Rh (1 at 2.84, 1 at 2.93 and 1 at 2.95 Å) and 2 Ir at 2.90 and 2.99 Å", "La2": "3 Rh (1 at 2.84, 1 at 2.98 and 1 at 2.99 Å), 1 Ir at 2.87 Å and 10 La at 3.94 to 4.28 Å", "Rh": "6 La at 2.84 to 2.99 Å and 1 Ir at 3.12 Å", "Ir": "6 La (2 at 2.87, 2 at 2.90 and 2 at 2.99 Å) and 2 Rh at 3.12 Å"}, "lowest_mixture_of_other_formulas": [{"formula": "LaRh", "space_group": "P6_3/mmc", "share_of_atoms": 0.571, "formation_energy_eV_per_atom": -0.812, "structure_is_from": "Alexandria"}, {"formula": "La2Ir", "space_group": "Pnma", "share_of_atoms": 0.429, "formation_energy_eV_per_atom": -0.685, "structure_is_from": "Alexandria"}], "energy_above_that_mixture_meV_per_atom": 46}, "structure": {"cell": {"a": 12.69, "b": 14.844, "c": 8.499}, "sites": [["La", "16b", 0.1187, 0.1668, 0], ["La", "16b", 0.1225, 0.1666, 0.4914], ["Rh", "16b", 0.0044, 0.25, 0.2476], ["Ir", "8a", 0, 0, 0.0031]], "relaxed_in": "r²SCAN", "before_relaxation": {"source": "a calculated one from the Alexandria database", "space_group": "Fdd2", "cell": {"a": 12.79, "b": 14.851, "c": 8.496}, "sites": [["La", "16b", 0.12, 0.1667, 0], ["La", "16b", 0.1245, 0.1675, 0.4955], ["Rh", "16b", 0.0042, 0.2494, 0.2495], ["Ir", "8a", 0, 0, 0.003]]}}, "notes_on_the_results": {"notes": ["No lower state came from starting with parallel or opposed spins."]}, "run_times": {"relaxation_and_ground_state": ["The learned potential PET-MAD, first guess at the structure, which DFT may not use (14 atoms): 14 s on 4 vCPUs (AMD EPYC).", "Our DFT code, r²SCAN single point, 2 runs (14 atoms): 20 s (105 k-points, light settings) and 37 s (3×3×3 k-mesh, spin-polarised) on 4 vCPUs (AMD EPYC).", "Our DFT code, r²SCAN single point, 9 runs (14 atoms): from 17 s (240 k-points) to 37 s (105 k-points, spin-polarised, light settings) on 16 vCPUs, summing to 3.5 min.", "Our DFT code, r²SCAN relaxation (14 atoms, 5×5×5 k-mesh, 6 steps): 26 s on 16 vCPUs (AMD EPYC).", "Our DFT code, r²SCAN single point with band energies (14 atoms, 5×5×5 k-mesh, bands at 114 k-points): 60 s on 16 vCPUs (AMD EPYC).", "Our DFT code, r²SCAN single point with density of states (14 atoms, 45 k-points, 360-point k-mesh for the density of states): 19 s on 16 vCPUs (AMD EPYC).", "Our DFT code, r²SCAN+SOC single point with density of states (14 atoms, 45 k-points, 360-point k-mesh for the density of states): 85 s on 16 vCPUs (AMD EPYC).", "Together these used 1.8 vCPU-hours."]}}